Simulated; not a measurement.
{"series": "Ions by the loss of OEt from TaClₙ(OEt), in the gas", "what_changes": "the number of Cl ligands, n", "about": "These values are gathered from the members' own records, and the series may have further members that aren't given here. A pair of members is compared in the methods that have both. The methods disagree on it if two put it in opposite orders, each by more than any stated margin, and it's otherwise too close to tell if one is within that margin. Signs are counted likewise. A percentage is null where the mean size is within the margin. Agreement between methods doesn't show that they're right.", "quantities": [{"quantity": "the threshold at 0 K of dissociative attachment, with the electron on what is lost, in eV", "methods_and_checks": ["A threshold is the least energy that an electron has to bring for the parts at rest, with no barrier or resonance calculated, and a negative one means that the step gives out energy. Single points in PySCF, in a triple-zeta basis with diffuse functions (quadruple zeta for CCSD(T)), on ωB97X-D3(BJ) structures, with a shared spin–orbit shift and, unless the value is vertical, zero-point energy. A member may never have been made. Each ion has the lowest form that any start reached. Other isomers weren't searched for, and may lie lower. Thresholds of attachment aren't checked against measurements."], "members": [{"member": "e⁻ + Ta(OEt) → Ta + OEt⁻", "note": "The spin–orbit shift, which is only rough for a transition metal's ions, is 0.31 eV for this value. In the reference determinant of CCSD(T), Ta(OEt) is a mixture of spins (⟨S²⟩ is 2.18, against 2.00 for a pure triplet), which makes CCSD(T) and B2GP-PLYP-D3(BJ) less sure. Its own record has more doubts.", "ωB97M-V": 2.67, "PBE0-D3(BJ)": 2.8, "r²SCAN-D4": 2.79, "B2GP-PLYP-D3(BJ)": 2.77, "CCSD(T)": 2.8}, {"member": "e⁻ + TaCl(OEt) → TaCl + OEt⁻", "note": "The methods disagree on the spin of TaCl(OEt): the quartet is lower in PBE0-D3(BJ) and r²SCAN-D4, by up to 0.14 eV. The relaxed TaCl(OEt) is taken as the doublet in every method. The methods disagree on the spin of TaCl: the quintet is lower in PBE0-D3(BJ) and r²SCAN-D4, by up to 0.22 eV. The relaxed TaCl is taken as the triplet in every method. Its own record has more doubts.", "ωB97M-V": 3.81, "PBE0-D3(BJ)": 3.89, "r²SCAN-D4": 4.06, "B2GP-PLYP-D3(BJ)": 3.99, "CCSD(T)": 3.82}, {"member": "e⁻ + TaCl2(OEt) → TaCl2 + OEt⁻", "note": "The methods disagree on the spin of TaCl2: the doublet is lower in ωB97M-V, by up to 0.03 eV. The relaxed TaCl2 is taken as the quartet in every method. In ωB97M-V, TaCl2(OEt) is a mixture of spins (⟨S²⟩ is 0.25, against 0.00 for a pure singlet), and no energy is corrected for that.", "ωB97M-V": 3.6, "PBE0-D3(BJ)": 3.38, "r²SCAN-D4": 3.43, "B2GP-PLYP-D3(BJ)": 3.61, "CCSD(T)": 3.55}, {"member": "e⁻ + TaCl3(OEt) → TaCl3 + OEt⁻", "note": "The methods disagree on the spin of TaCl3: the triplet is lower in PBE0-D3(BJ), by up to 0.03 eV. The relaxed TaCl3 is taken as the singlet in every method. In ωB97M-V, TaCl3 is a mixture of spins (⟨S²⟩ is 0.43, against 0.00 for a pure singlet), and no energy is corrected for that.", "ωB97M-V": 2.87, "PBE0-D3(BJ)": 2.99, "r²SCAN-D4": 2.95, "B2GP-PLYP-D3(BJ)": 3.06, "CCSD(T)": 2.9}, {"member": "e⁻ + TaCl4(OEt) → TaCl4 + OEt⁻", "ωB97M-V": 2.43, "PBE0-D3(BJ)": 2.48, "r²SCAN-D4": 2.53, "B2GP-PLYP-D3(BJ)": 2.68}], "agreement": {"margin": 0.05, "all methods": {"on_each_member's_sign": {"agree": 5, "disagree": 0}, "on_each_pair's_order": {"agree": 10, "disagree": 0}}, "PBE0-D3(BJ) against ωB97M-V": {"on_each_member's_sign": {"agree": 5, "disagree": 0}, "on_each_pair's_order": {"agree": 10, "disagree": 0}, "mean_difference": 0.032, "mean_absolute_difference_as_percent_of_the_mean_size": 3.9, "mean_absolute_difference_in_changes_between_members_as_percent_of_their_mean_size": 20.9}, "r²SCAN-D4 against ωB97M-V": {"on_each_member's_sign": {"agree": 5, "disagree": 0}, "on_each_pair's_order": {"agree": 10, "disagree": 0}, "mean_difference": 0.076, "mean_absolute_difference_as_percent_of_the_mean_size": 4.7, "mean_absolute_difference_in_changes_between_members_as_percent_of_their_mean_size": 23.8}, "B2GP-PLYP-D3(BJ) against ωB97M-V": {"on_each_member's_sign": {"agree": 5, "disagree": 0}, "on_each_pair's_order": {"agree": 10, "disagree": 0}, "mean_difference": 0.146, "mean_absolute_difference_as_percent_of_the_mean_size": 4.7, "mean_absolute_difference_in_changes_between_members_as_percent_of_their_mean_size": 15.4}, "CCSD(T) against ωB97M-V": {"on_each_member's_sign": {"agree": 4, "disagree": 0}, "on_each_pair's_order": {"agree": 6, "disagree": 0}, "mean_difference": 0.03, "mean_absolute_difference_as_percent_of_the_mean_size": 1.7, "mean_absolute_difference_in_changes_between_members_as_percent_of_their_mean_size": 13.5}}}, {"quantity": "the threshold at 0 K of dissociative ionisation, in eV", "methods_and_checks": ["A threshold is the least energy that an electron has to bring for the parts at rest, with no barrier or resonance calculated, and a negative one means that the step gives out energy. Single points in PySCF, in a triple-zeta basis with diffuse functions (quadruple zeta for CCSD(T)), on ωB97X-D3(BJ) structures, with a shared spin–orbit shift and, unless the value is vertical, zero-point energy. A member may never have been made. Each ion has the lowest form that any start reached. Other isomers weren't searched for, and may lie lower. The check that follows covers only the members that are marked as within it. On 16 measured thresholds of dissociative ionisation (of halomethanes, three hydrides and three carbonyls), ωB97M-V is off by a mean of 0.25 eV (2.1%), which passes the limit of 3% that was set beforehand, as do its trends."], "members": [{"member": "e⁻ + Ta(OEt) → Ta⁺ + OEt + 2 e⁻", "note": "In the reference determinant of CCSD(T), Ta(OEt) is a mixture of spins (⟨S²⟩ is 2.18, against 2.00 for a pure triplet), which makes CCSD(T) and B2GP-PLYP-D3(BJ) less sure. One determinant may give only part of the spin–orbit lowering of the free Ta⁺, so thresholds that produce it may be too high. Its own record has more doubts.", "ωB97M-V": 11.92, "PBE0-D3(BJ)": 11.65, "r²SCAN-D4": 11.54, "B2GP-PLYP-D3(BJ)": 11.99, "CCSD(T)": 12.09}, {"member": "e⁻ + TaCl(OEt) → TaCl⁺ + OEt + 2 e⁻", "note": "The methods disagree on the spin of TaCl(OEt): the quartet is lower in PBE0-D3(BJ) and r²SCAN-D4, by up to 0.14 eV. The relaxed TaCl(OEt) is taken as the doublet in every method. In ωB97M-V, TaCl(OEt) is a mixture of spins (⟨S²⟩ is 0.96, against 0.75 for a pure doublet), and no energy is corrected for that. Its own record has more doubts.", "ωB97M-V": 12.97, "PBE0-D3(BJ)": 12.62, "r²SCAN-D4": 12.72, "B2GP-PLYP-D3(BJ)": 13.02, "CCSD(T)": 13.03}, {"member": "e⁻ + TaCl2(OEt) → TaCl2⁺ + OEt + 2 e⁻", "note": "In ωB97M-V, TaCl2(OEt) is a mixture of spins (⟨S²⟩ is 0.25, against 0.00 for a pure singlet), and no energy is corrected for that. OEt keeps 1 imaginary mode, of up to 64i cm⁻¹, which pushing the atoms that way didn't remove.", "ωB97M-V": 12.87, "PBE0-D3(BJ)": 12.59, "r²SCAN-D4": 12.62, "B2GP-PLYP-D3(BJ)": 12.92, "CCSD(T)": 13.03}, {"member": "e⁻ + TaCl3(OEt) → TaCl3⁺ + OEt + 2 e⁻", "note": "OEt keeps 1 imaginary mode, of up to 64i cm⁻¹, which pushing the atoms that way didn't remove.", "ωB97M-V": 12.11, "PBE0-D3(BJ)": 11.96, "r²SCAN-D4": 11.93, "B2GP-PLYP-D3(BJ)": 12.17, "CCSD(T)": 12.15}, {"member": "e⁻ + TaCl4(OEt) → TaCl4⁺ + OEt + 2 e⁻", "note": "OEt keeps 1 imaginary mode, of up to 64i cm⁻¹, which pushing the atoms that way didn't remove.", "ωB97M-V": 11.23, "PBE0-D3(BJ)": 11.07, "r²SCAN-D4": 11.05, "B2GP-PLYP-D3(BJ)": 11.31}], "agreement": {"margin": 0.05, "all methods": {"on_each_member's_sign": {"agree": 5, "disagree": 0}, "on_each_pair's_order": {"agree": 9, "disagree": 0, "too_close_to_tell": 1}}, "PBE0-D3(BJ) against ωB97M-V": {"on_each_member's_sign": {"agree": 5, "disagree": 0}, "on_each_pair's_order": {"agree": 9, "disagree": 0, "too_close_to_tell": 1}, "mean_difference": -0.242, "mean_absolute_difference_as_percent_of_the_mean_size": 2.0, "mean_absolute_difference_in_changes_between_members_as_percent_of_their_mean_size": 11.7}, "r²SCAN-D4 against ωB97M-V": {"on_each_member's_sign": {"agree": 5, "disagree": 0}, "on_each_pair's_order": {"agree": 10, "disagree": 0}, "mean_difference": -0.248, "mean_absolute_difference_as_percent_of_the_mean_size": 2.0, "mean_absolute_difference_in_changes_between_members_as_percent_of_their_mean_size": 10.6}, "B2GP-PLYP-D3(BJ) against ωB97M-V": {"on_each_member's_sign": {"agree": 5, "disagree": 0}, "on_each_pair's_order": {"agree": 10, "disagree": 0}, "mean_difference": 0.062, "mean_absolute_difference_as_percent_of_the_mean_size": 0.5, "mean_absolute_difference_in_changes_between_members_as_percent_of_their_mean_size": 1.8}, "CCSD(T) against ωB97M-V": {"on_each_member's_sign": {"agree": 4, "disagree": 0}, "on_each_pair's_order": {"agree": 5, "disagree": 0, "too_close_to_tell": 1}, "mean_difference": 0.107, "mean_absolute_difference_as_percent_of_the_mean_size": 0.9, "mean_absolute_difference_in_changes_between_members_as_percent_of_their_mean_size": 12.5}}}, {"quantity": "the threshold at 0 K of dissociative attachment, with the electron on what remains, in eV", "methods_and_checks": ["A threshold is the least energy that an electron has to bring for the parts at rest, with no barrier or resonance calculated, and a negative one means that the step gives out energy. Single points in PySCF, in a triple-zeta basis with diffuse functions (quadruple zeta for CCSD(T)), on ωB97X-D3(BJ) structures, with a shared spin–orbit shift and, unless the value is vertical, zero-point energy. A member may never have been made. Each ion has the lowest form that any start reached. Other isomers weren't searched for, and may lie lower. Thresholds of attachment aren't checked against measurements."], "members": [{"member": "e⁻ + Ta(OEt) → Ta⁻ + OEt", "note": "In the reference determinant of CCSD(T), Ta(OEt) is a mixture of spins (⟨S²⟩ is 2.18, against 2.00 for a pure triplet), which makes CCSD(T) and B2GP-PLYP-D3(BJ) less sure. One determinant may give only part of the spin–orbit lowering of the free Ta⁻, so thresholds that produce it may be too high. Its own record has more doubts.", "ωB97M-V": 4.43, "PBE0-D3(BJ)": 4.12, "r²SCAN-D4": 4.06, "B2GP-PLYP-D3(BJ)": 4.59, "CCSD(T)": 4.47}, {"member": "e⁻ + TaCl(OEt) → TaCl⁻ + OEt", "note": "The methods disagree on the spin of TaCl(OEt): the quartet is lower in PBE0-D3(BJ) and r²SCAN-D4, by up to 0.14 eV. The relaxed TaCl(OEt) is taken as the doublet in every method. In ωB97M-V, TaCl(OEt) is a mixture of spins (⟨S²⟩ is 0.96, against 0.75 for a pure doublet), and no energy is corrected for that. Its own record has more doubts.", "ωB97M-V": 4.23, "PBE0-D3(BJ)": 4.13, "r²SCAN-D4": 4.29, "B2GP-PLYP-D3(BJ)": 4.44, "CCSD(T)": 4.33}, {"member": "e⁻ + TaCl2(OEt) → TaCl2⁻ + OEt", "note": "The methods disagree on the spin of TaCl2⁻: the singlet is lower in r²SCAN-D4, by up to 0.10 eV. The relaxed TaCl2⁻ is taken as the triplet in every method. In ωB97M-V, TaCl2(OEt) is a mixture of spins (⟨S²⟩ is 0.25, against 0.00 for a pure singlet), and no energy is corrected for that. Its own record has more doubts.", "ωB97M-V": 3.45, "PBE0-D3(BJ)": 3.49, "r²SCAN-D4": 3.73, "B2GP-PLYP-D3(BJ)": 3.65, "CCSD(T)": 3.59}, {"member": "e⁻ + TaCl3(OEt) → TaCl3⁻ + OEt", "note": "The doublet of TaCl3⁻ lies too close to its quartet to be sure of its spin. OEt keeps 1 imaginary mode, of up to 64i cm⁻¹, which pushing the atoms that way didn't remove.", "ωB97M-V": 3.15, "PBE0-D3(BJ)": 3.03, "r²SCAN-D4": 3.16, "B2GP-PLYP-D3(BJ)": 3.43, "CCSD(T)": 3.25}, {"member": "e⁻ + TaCl4(OEt) → TaCl4⁻ + OEt", "note": "The singlet of TaCl4⁻ lies too close to its triplet to be sure of its spin. OEt keeps 1 imaginary mode, of up to 64i cm⁻¹, which pushing the atoms that way didn't remove.", "ωB97M-V": 2.05, "PBE0-D3(BJ)": 2.15, "r²SCAN-D4": 2.33, "B2GP-PLYP-D3(BJ)": 2.55}], "agreement": {"margin": 0.05, "all methods": {"on_each_member's_sign": {"agree": 5, "disagree": 0}, "on_each_pair's_order": {"agree": 9, "disagree": 1}}, "PBE0-D3(BJ) against ωB97M-V": {"on_each_member's_sign": {"agree": 5, "disagree": 0}, "on_each_pair's_order": {"agree": 9, "disagree": 0, "too_close_to_tell": 1}, "mean_difference": -0.078, "mean_absolute_difference_as_percent_of_the_mean_size": 3.9, "mean_absolute_difference_in_changes_between_members_as_percent_of_their_mean_size": 16.8}, "r²SCAN-D4 against ωB97M-V": {"on_each_member's_sign": {"agree": 5, "disagree": 0}, "on_each_pair's_order": {"agree": 9, "disagree": 1}, "mean_difference": 0.052, "mean_absolute_difference_as_percent_of_the_mean_size": 5.8, "mean_absolute_difference_in_changes_between_members_as_percent_of_their_mean_size": 26.9}, "B2GP-PLYP-D3(BJ) against ωB97M-V": {"on_each_member's_sign": {"agree": 5, "disagree": 0}, "on_each_pair's_order": {"agree": 10, "disagree": 0}, "mean_difference": 0.27, "mean_absolute_difference_as_percent_of_the_mean_size": 7.8, "mean_absolute_difference_in_changes_between_members_as_percent_of_their_mean_size": 13.0}, "CCSD(T) against ωB97M-V": {"on_each_member's_sign": {"agree": 4, "disagree": 0}, "on_each_pair's_order": {"agree": 6, "disagree": 0}, "mean_difference": 0.095, "mean_absolute_difference_as_percent_of_the_mean_size": 2.5, "mean_absolute_difference_in_changes_between_members_as_percent_of_their_mean_size": 6.5}}}]}